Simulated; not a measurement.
{"step": "In• + H₂O → In–OH + H", "site": "a dangling bond on In, backed by two As and two O", "place": "1.0 Å into the InAs from interface 1, the upper cation-terminated (001) face of InAs under Al₂O₃", "stack": "Al₂O₃ on In-terminated InAs(001)", "series": ["a molecule that passivates one dangling bond and frees an H atom (at H100, a dangling bond on In, backed by two As and two O) in a stack of Al₂O₃ on In-terminated InAs(001), by the molecule", "the step X• + H₂O → X–OH + H (X is the site's own atom), at the dangling bonds in a stack of Al₂O₃ on In-terminated InAs(001)"], "model": "The clean cell has 256 atoms and is 12.2 × 12.2 Å in the plane. It repeats 16 Å of InAs and 13 Å of amorphous Al₂O₃, with no vacuum. The cell is a periodic stack of 16 Å of InAs(001), at its own r²SCAN lattice in the plane, and 13 Å of amorphous Al₂O₃, of about 3.2 g/cm³. The channel's two faces have 34 In–O and 2 In–H bonds. The film has just enough oxygen to close every shell. The learned potentials NEP89 and PET-MAD melted the film and cooled it over about 140 ps, with restraints that kept the faces' chosen bonds, the layers and a small dipole, and kept it from crystallising. It was chosen from several such quenches for a clean gap and a weak field in the channel, in r²SCAN. r²SCAN made and undid 24 defects in it, to let it settle, and relaxed its atoms and its period. A real interface has many local structures, and this is only one model.", "method": "Plane-wave PAW DFT in our DFT code, with waves that fade out about a cutoff of 510 eV and end at 561, the one k-point (¼, ¼, ¼) and 0.01 eV of Gaussian smearing. A model of springs sketched routes for this step, with its possible partners and the sides from which they meet. A learned potential followed those, and proposed 4 routes. The meta-GGA r²SCAN took a single point at each one's top, and relaxed the ends of the lowest 2, with all atoms free in a fixed lattice. It ran a climbing-image nudged elastic band of five inner images on 2 of them, and the one with about the lowest top is given, with a preference for the named bonds and for low ends. The screened hybrid HSE06 then relaxed that route's ends and band again. The values in the double range-separated hybrid HISS and the long-range corrected hybrid LC-ωPBE are single points on HSE06's structures. The values in r²SCAN+rVV10 and the GGA RPBE are single points on r²SCAN's structures. The periodic images of each stage's fitted dipole are removed by this study's own model of layered dielectrics. Every functional's start, top and end were solved with a search for lower electronic states. This is one step at one site of one model, and another mechanism can be lower. The energies have no vibrations, tunnelling or temperature.", "known_errors": "Against 10 measured activation energies of H₂'s reaction with dangling bonds and of the H's loss, with zero-point terms, HSE06 was 0.35 eV off on average (16% of their size). That missed our marks, but beat predicting no change between like cases. The others' mean misses were: HISS 0.36 eV (17%), r²SCAN 0.39 eV (18%). At the Si and Ge of a channel, its barriers counted from H₂ in the gas were on average 0.33 eV too low (21%), and its energies to free an H atom 0.48 eV too high (18%). Some of the measured barriers count from H₂ dissolved in the oxide, which could move that first error by 0.1 eV (6%) either way. Those are all in Si, SiGe, SiC or SiO₂, and no other material's, passivant's or step's energy was checked. In 162 cases drawn at random, a wider search from another seed found a top over 0.1 eV lower in r²SCAN for 11, by up to 1.05 eV (65% of its barrier). In 124 cases, VASP's r²SCAN barrier on the same structures differed by 0.01 eV on average (0.9%).", "notes": ["In HSE06 and r²SCAN the H that is given off ends bonded to In72, and not as a free atom.", "In HSE06 the end lies under 0.03 eV below the top, and so is hardly a minimum.", "In HSE06 and r²SCAN the path from the end has to climb at least 0.44 eV out of a well past the top, which is more than its barrier. So no rate is given that way.", "In HSE06 and r²SCAN the path passes a well of at least 0.44 eV, so it is more than one step, and only one of its tops was climbed.", "The two paths differ in whether O186–Al255 changes, so some of the functionals' spread may come from that.", "In HSE06, HISS, LC-ωPBE, r²SCAN, r²SCAN+rVV10 and RPBE the start has an electron in the stack's own bands, or on atoms further from the site. Its energy then may depend on this thin cell, so no barrier or reaction energy uses it.", "In RPBE the top's final energy lies 0.01 eV under an end's, which stands for it."], "conventions": "The reaction energy is the end's less the start's. Each is this route's own local minimum, with the reactants or the products side by side, and their lowest form can lie well under it. Atoms keep their numbers in the clean stack, but for added ones and the site's own H, which follow those, and z runs across the layers. Each near atom is given in one periodic image, so a bond may cross the cell's edge. An IAO charge is an atom's charge in our DFT code's intrinsic atomic orbitals.", "bonds_in_HSE06": {"broken": ["O186–Al255", "O257–H259"], "formed": ["In72–H259", "O148–Al191"]}, "reverse_barrier_eV": {"HSE06": 0.02, "HISS": 0.04, "LC-ωPBE": 0.07, "r²SCAN": 0.04, "r²SCAN+rVV10": 0.04, "RPBE": 0.0}, "paths": {"HSE06": {"distance_along_it_angstrom": [0.0, 2.26, 3.71, 5.49, 7.11, 8.64, 9.39], "uncorrected_energy_eV": [0.0, 0.54, 0.71, 0.98, 0.54, 1.33, 1.3], "lengths_angstrom": {"In72–H259": [3.02, 3.45, 3.44, 3.0, 3.31, 2.26, 2.0], "In88–O257": [2.48, 2.17, 2.18, 2.22, 2.2, 2.21, 2.21], "O148–Al191": [2.75, 2.55, 2.17, 2.13, 2.23, 2.26, 2.25], "O186–Al255": [2.2, 2.21, 2.71, 2.75, 2.7, 2.7, 2.7], "O257–H259": [0.97, 2.63, 3.03, 3.47, 3.75, 2.98, 2.65]}}, "r²SCAN": {"distance_along_it_angstrom": [0.0, 2.91, 4.64, 7.86, 9.21, 10.8, 11.69], "uncorrected_energy_eV": [0.0, 0.3, 0.77, 0.73, 0.33, 1.16, 1.12], "lengths_angstrom": {"In72–H259": [3.02, 3.59, 3.27, 2.8, 3.32, 2.43, 2.02], "In88–O257": [2.44, 2.19, 2.19, 2.21, 2.23, 2.23, 2.23], "O148–Al191": [2.73, 2.2, 2.28, 2.23, 2.17, 2.22, 2.21], "O257–H259": [0.97, 2.88, 2.64, 3.57, 3.73, 3.01, 2.6]}}}, "hydrogen's_vibrations_in_r²SCAN": {"moving_atoms_with_all_others_held": ["H259"], "harmonic_modes_per_cm": {"start": [601, 1007, 3453], "top": ["180i", 318, 507], "end": [272, 552, 649]}, "zero_point_energy_to_add_eV": {"barrier": {"H": -0.263, "D": -0.186}, "reverse_barrier": {"H": -0.04, "D": -0.028}, "reaction_energy": {"H": -0.222, "D": -0.157}}}, "electrons_in_HSE06": {"gap of InAs, eV": 0.25, "start": {"iao_charges": {"O257": -0.64, "H258": 0.38, "H259": 0.37, "In88": 0.77}, "hirshfeld_spins": {"In81": 0.05, "In87": 0.05, "In86": 0.04, "As78": 0.03}}, "top": {"iao_charges": {"O257": -0.76, "H258": 0.37, "H259": -0.07, "In88": 0.82}, "hirshfeld_spins": {"H259": 0.29, "As63": 0.18, "In56": 0.1}, "localised orbitals over the valence edge of InAs": [{"eV": 0.16, "spin": "up", "filling": 1.0, "largest_shares": {"H259": 0.23, "As63": 0.2, "In56": 0.09, "As47": 0.04}}]}, "end": {"iao_charges": {"O257": -0.76, "H258": 0.37, "H259": -0.07, "In88": 0.82}, "hirshfeld_spins": {"H259": 0.28, "As63": 0.25, "In72": 0.06, "In56": 0.05}, "localised orbitals over the valence edge of InAs": [{"eV": -0.11, "spin": "up", "filling": 1.0, "largest_shares": {"As63": 0.24, "H259": 0.21, "As62": 0.05, "In56": 0.04}}, {"eV": 1.18, "spin": "down", "filling": 0.0, "largest_shares": {"H259": 0.2, "As63": 0.16, "In56": 0.06, "In55": 0.05}}]}}, "ends_in_HSE06": {"start": [{"atom": "O257", "bonds_angstrom": {"H259": 0.968, "H258": 1.033, "Al200": 2.095, "In88": 2.483}, "bond_angles_degrees": [85.0, 106.0, 110.5, 116.1, 119.3, 119.5]}, {"atom": "H258", "bonds_angstrom": {"O257": 1.033}}, {"atom": "H259", "bonds_angstrom": {"O257": 0.968}}, {"atom": "In88", "bonds_angstrom": {"O91": 2.152, "O227": 2.315, "O257": 2.483, "As79": 2.59, "As80": 2.64}}], "end": [{"atom": "O257", "bonds_angstrom": {"H258": 0.961, "Al200": 1.918, "In88": 2.207}, "bond_angles_degrees": [93.2, 101.4, 117.1]}, {"atom": "H258", "bonds_angstrom": {"O257": 0.961}}, {"atom": "H259", "bonds_angstrom": {"In72": 1.998}}, {"atom": "In88", "bonds_angstrom": {"O91": 2.19, "O257": 2.207, "O227": 2.279, "As79": 2.58, "As80": 2.66}}]}, "near_atoms_in_HSE06_angstrom": {"start": {"H259": [0.9, -0.33, 2.37], "As63": [0.45, 0.52, -1.96], "In72": [1.96, -0.99, -0.38], "In71": [-1.11, 2.04, -0.48], "As77": [0.27, -2.38, 1.27], "As76": [-2.85, 0.6, 0.89], "O257": [1.57, 0.14, 2.89], "H258": [2.38, -0.5, 2.96], "In87": [-1.65, -0.88, 2.66], "As79": [0.35, 3.66, 1.03], "As80": [3.72, 0.62, 0.87], "In88": [2.3, 2.41, 2.2], "O99": [-0.66, 0.72, 3.75], "Al200": [0.86, 1.09, 4.62], "Al185": [-1.94, 1.81, 4.23], "O227": [1.25, 2.82, 4.22], "O228": [1.07, -1.62, 5.19], "O126": [2.65, 0.83, 4.93], "In70": [1.96, 5.14, -0.44], "O89": [3.47, -1.45, 3.59], "Al247": [2.68, -0.95, 5.03], "In83": [5.13, -0.89, 2.56], "O91": [4.01, 2.92, 3.4], "O148": [0.35, 0.76, 6.29], "Al151": [3.72, 2.23, 5.0], "Al188": [1.58, 3.95, 5.55], "In81": [4.93, 4.75, 2.8], "Al191": [2.07, -0.44, 8.06], "Al255": [-3.48, -0.98, 12.87], "O186": [-1.47, -0.24, 13.36]}, "top, those over 0.1 Å from the start": {"H259": [0.0, 0.0, 0.0], "In72": [1.99, -1.03, -0.28], "As77": [0.37, -2.52, 1.28], "As76": [-2.72, 0.52, 1.03], "O257": [1.02, 0.44, 2.76], "H258": [1.67, -0.24, 2.56], "In87": [-1.27, -0.93, 2.73], "As80": [3.69, 0.55, 1.01], "In88": [2.13, 2.29, 2.29], "O99": [-0.88, 0.44, 4.27], "Al200": [0.84, 0.92, 4.63], "Al185": [-2.01, 1.76, 4.38], "O227": [1.17, 2.71, 4.31], "O228": [1.09, -1.66, 4.92], "O126": [2.7, 0.71, 4.7], "O89": [3.74, -1.87, 3.75], "Al247": [2.75, -1.06, 4.86], "In83": [5.13, -1.03, 2.6], "O91": [3.91, 2.94, 3.38], "O148": [0.54, 0.67, 6.42], "Al191": [1.94, -0.34, 7.88], "Al255": [-3.67, -1.03, 12.81], "O186": [-1.25, -0.12, 13.61]}, "end, those over 0.1 Å from the start": {"H259": [0.56, 0.38, 0.19], "As63": [0.47, 0.5, -2.06], "In72": [1.95, -0.98, -0.26], "As77": [0.35, -2.53, 1.28], "As76": [-2.67, 0.5, 1.01], "O257": [1.04, 0.43, 2.79], "H258": [1.69, -0.25, 2.58], "In87": [-1.27, -0.94, 2.74], "As80": [3.71, 0.55, 1.02], "In88": [2.13, 2.27, 2.29], "O99": [-0.87, 0.44, 4.28], "Al200": [0.85, 0.91, 4.63], "Al185": [-2.0, 1.76, 4.38], "O227": [1.17, 2.71, 4.31], "O228": [1.09, -1.66, 4.93], "O126": [2.7, 0.71, 4.71], "O89": [3.74, -1.86, 3.75], "Al247": [2.75, -1.06, 4.86], "In83": [5.14, -1.03, 2.61], "O91": [3.91, 2.94, 3.38], "O148": [0.54, 0.67, 6.43], "Al191": [1.94, -0.34, 7.87], "Al255": [-3.68, -1.03, 12.81], "O186": [-1.26, -0.12, 13.61]}}, "other_routes_in_r²SCAN": ["Its top lies 0.13 eV under the given one's, and in it O99–H258 also breaks."], "run_times": ["r²SCAN relaxation in our DFT code (256 atoms): 126 s on 16 vCPUs (AMD EPYC).", "r²SCAN single point with a search for lower states in our DFT code, 4 runs (256 to 258 atoms): 169 to 595 s each on 32 vCPUs (AMD EPYC 9755, Intel Xeon).", "sketches of the reaction's routes from a model of springs: 3 s on 2 vCPUs (AMD EPYC).", "searches for saddles and their ends with a learned potential, and not DFT (258 atoms): 81 s on one shared H100.", "r²SCAN single point in our DFT code, 4 runs (258 atoms): 173 to 520 s each on 16 vCPUs (AMD EPYC, Intel Xeon).", "r²SCAN relaxation of a reaction's end in our DFT code, 4 runs (258 atoms): 401 to 1,525 s each on 16 vCPUs (AMD EPYC, Intel Xeon).", "r²SCAN elastic band in our DFT code, 2 runs (258 atoms): 4,628 to 14,825 s each on 32 vCPUs (AMD EPYC, Intel Xeon).", "r²SCAN relaxation of a reaction's end in our DFT code (255 atoms): 22 s on one H100.", "r²SCAN single point with a search for lower states in our DFT code (255 atoms): 17 s on one H100.", "HSE06 relaxation in our DFT code (256 atoms): 28 s on one H100.", "HSE06 single point with a search for lower states in our DFT code (256 atoms): 52 s on one H200.", "HSE06 relaxation of a reaction's end in our DFT code, 3 runs (255 to 258 atoms): 39 to 50 s each on one H100.", "HSE06 elastic band in our DFT code (258 atoms): 675 s on one H100.", "HSE06 single point with a search for lower states in our DFT code, 4 runs (255 to 258 atoms): 50 to 55 s each on one H100.", "HISS single point with a search for lower states in our DFT code, 4 runs (255 to 258 atoms): 63 to 65 s each on one H100.", "HISS single point with a search for lower states in our DFT code (256 atoms): 79 s on one H200.", "RPBE single point with a search for lower states in our DFT code, 3 runs (258 atoms): 133 to 610 s each on 32 vCPUs (AMD EPYC, AMD EPYC 9755, Intel Xeon).", "RPBE single point with a search for lower states in our DFT code, 2 runs (255 to 256 atoms): 12 to 15 s each on one H100.", "r²SCAN+rVV10 single point with a search for lower states in our DFT code, 3 runs (258 atoms): 151 to 296 s each on 32 vCPUs (AMD EPYC, Intel Xeon).", "r²SCAN+rVV10 single point with a search for lower states in our DFT code, 2 runs (255 to 256 atoms): 14 to 17 s each on one H100.", "LC-ωPBE single point with a search for lower states in our DFT code, 5 runs (255 to 258 atoms): 104 to 183 s each on one H100.", "r²SCAN displacements of hydrogen in our DFT code, 3 runs (258 atoms): 554 to 1,147 s each on 16 vCPUs (AMD EPYC, Intel Xeon, Intel Xeon Platinum 8488C)."]}